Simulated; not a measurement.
{"material": "amorphous SiO₂/largely crystalline HfO₂ with an oxide layer of 50% Mg and 50% Zr", "family": "dipole layers between amorphous silica and largely crystalline hafnia", "design": {"dopant": "Zr", "codopant": "Mg", "share": 50}, "added_cations_1e14_per_cm2": {"Mg": 3.63, "Zr": 3.63}, "method": "Learned potentials made this structure. NEP89 quenched the two films, and PET-MAD relaxed them, and then, with every mass set to 25 u, melted the middle of the stack at 5000 K, held it at 3200 K for 4.5 ps, cooled it to 1400 K in 9 ps and then to 100 K, and relaxed it. r²SCAN at 500 eV (PAW, Γ point, dipole correction) then relaxed it for up to 12 steps, towards 0.12 eV/Å. Atoms tagged 0 stayed where the potentials put them, and those tagged 2 moved as one body. The undoped stacks' and crystalline oxides' values were calculated beforehand in the DFT code, with the same PAW files. A threshold shift is the vacuum step of a blank, which is the same stack with a layer of HfO₂, less this stack's.", "check_against_measurements": "This method missed its check: for six elements, differences between mean shifts were 0.32 V off, where 0.25 was allowed and predicting no change gives 0.44. That supports a large change's direction, and not its size. The other quantities are unchecked. No measured shift was compared for Zr.", "limits": "There is no silicon channel, gate metal or fixed charge, and the layer was put at the interface by hand. The potentials have no explicit long-range electrostatics. PET-MAD's energies favour large dipoles more than r²SCAN's do, so it probably exaggerates differences between layers. The slab's free faces can set its gap. The melt's height is fixed by an assumed volume for each oxide, which the added thickness mostly repeats.", "note": "This is one small glass. Its step scatters from glass to glass by 0.6 to 1.2 V, depending on the layer, so only the mean of many is a prediction. A state's shares are as the DFT code divides it among the atoms, and another division would give other shares.", "zero_of_the_shifts": "The blank only adds HfO₂ to HfO₂, which should shift nothing, yet its vacuum step lies 0.26 ± 0.05 V from that of the stack with no layer, for an unknown cause. So the zero of these shifts is unsure by about that much, and those from the blank were mostly more negative than the measured ones. This layer's mean shift is negative from the blank and positive from the stack with no layer, so the calculation doesn't show which way it moves a threshold.", "threshold_shift_of_all_cells_V": {"mean": -0.186, "standard_error": 0.068, "cells": 127, "mean_from_the_stack_with_no_layer": 0.075}, "r2SCAN": {"vacuum_step_hafnia_less_silica_eV": -1.09, "slab_gap_eV": 4.436, "highest_filled_state_shares": {"O": 0.94, "Si": 0.0, "Hf": 0.02, "Mg": 0.02, "Zr": 0.01}, "lowest_empty_state_shares": {"O": 0.41, "Si": 0.01, "Hf": 0.52, "Mg": 0.01, "Zr": 0.05}, "threshold_shift_V": -0.855, "largest_force_left_eV_per_angstrom": 0.036, "dopants": {"Mg": {"effective_coordination_number": 4.52, "oxygen_bond_angstrom": 2.069, "share_of_its_oxygens_on_Si": 0.4, "share_of_its_oxygens_on_Hf": 0.53}, "Zr": {"effective_coordination_number": 5.3, "oxygen_bond_angstrom": 2.093, "share_of_its_oxygens_on_Si": 0.1, "share_of_its_oxygens_on_Hf": 0.75}}, "Si_O_Si_bridges": 45, "oxygens_on_one_Si": 7, "O_O_bonds": 0}, "structure_from_the_learned_potentials": {"cell_angstrom": [10.5, 10.5, 29.0], "elements": "O O O O O Si Si O Si Si Si Si O O O O O O Si O O O Si O Si Si O Si Si O O O O O O Si O O O O Si O O O O Si Si Si O O O Si Si Si O O O O O O O Si O O O Si O O Si Si O O Hf Hf O Hf Hf O Hf O O O O O Hf O O O O Hf O O Hf Hf Hf Hf Hf O Hf O O Hf Hf O O O O O O O O Hf O O Hf O Hf O O O O O Hf O O Hf O O O O O Hf O O O O Hf O Hf O O O Hf O O Mg Mg Zr O O Zr Mg Zr O O O Mg O O O O O Zr O", "tags": "11100010101011010011110001001100010111001110101101010011110111000111000021212112221112111112212111112221211122222222222121111112212221112112122211111111111111111111", "positions_angstrom": [[7.348, 0.568, 10.05], [1.253, 7.939, 9.857], [9.61, 10.258, 14.26], [3.056, 2.138, 5.474], [9.836, 2.84, 7.767], [6.588, 8.017, 8.723], [9.501, 6.904, 12.316], [6.633, 6.939, 7.519], [2.791, 8.229, 9.502], [5.746, 5.693, 7.031], [5.898, 3.617, 11.461], [9.728, 3.36, 6.212], [9.4, 9.737, 10.781], [3.912, 1.131, 14.096], [7.892, 8.933, 8.569], [2.682, 0.85, 11.68], [4.562, 0.267, 6.641], [6.863, 2.815, 7.707], [6.656, 6.581, 11.524], [1.391, 3.102, 12.112], [7.025, 2.467, 11.944], [6.475, 7.474, 10.226], [1.737, 2.535, 6.308], [1.404, 1.349, 7.384], [3.181, 6.99, 6.887], [0.586, 6.479, 10.038], [0.522, 5.616, 8.716], [4.098, 9.515, 7.508], [9.534, 9.993, 12.525], [3.957, 9.32, 13.14], [2.936, 9.624, 8.659], [5.341, 8.984, 8.397], [10.031, 4.957, 6.337], [0.159, 0.759, 12.355], [1.696, 6.51, 6.486], [1.214, 1.597, 11.438], [3.615, 8.106, 10.892], [7.877, 6.903, 12.517], [3.284, 7.019, 8.521], [5.412, 4.876, 8.393], [3.93, 0.44, 12.638], [0.727, 1.624, 9.874], [4.834, 3.988, 12.598], [1.871, 3.975, 7.076], [2.414, 8.398, 15.418], [6.883, 3.196, 6.112], [0.419, 4.412, 11.813], [2.637, 6.88, 14.974], [3.531, 8.483, 6.385], [9.584, 3.754, 11.289], [0.426, 2.668, 5.352], [3.91, 7.842, 12.439], [5.512, 3.273, 8.507], [0.095, 1.511, 8.339], [10.016, 8.358, 12.799], [9.638, 6.743, 10.695], [1.391, 5.471, 11.033], [10.252, 5.558, 12.971], [6.562, 4.777, 5.982], [5.324, 0.544, 11.815], [7.856, 0.019, 12.625], [8.583, 10.134, 9.444], [9.449, 0.382, 8.241], [4.343, 6.039, 6.307], [8.344, 2.953, 5.504], [6.898, 0.838, 11.582], [5.378, 2.95, 10.078], [5.351, 6.946, 12.535], [0.892, 5.282, 7.177], [4.426, 1.811, 6.265], [4.299, 2.592, 7.688], [5.72, 2.302, 5.417], [7.31, 1.696, 23.218], [0.188, 3.174, 19.426], [2.057, 0.553, 23.638], [0.327, 7.982, 19.524], [3.809, 1.703, 23.218], [9.024, 5.151, 16.125], [7.393, 8.288, 19.461], [2.054, 5.806, 23.646], [0.306, 2.956, 21.639], [9.057, 8.246, 23.587], [3.682, 9.122, 17.934], [7.157, 1.687, 15.316], [3.867, 2.975, 19.461], [5.561, 0.552, 23.641], [2.076, 3.807, 19.97], [9.104, 7.184, 18.68], [3.491, 1.085, 19.181], [7.275, 3.237, 19.443], [9.258, 0.728, 16.575], [0.304, 5.482, 21.831], [3.804, 6.956, 23.215], [9.431, 0.252, 18.459], [9.057, 9.614, 22.109], [3.656, 2.499, 15.689], [8.163, 6.772, 16.83], [5.513, 4.147, 20.017], [5.442, 5.249, 14.109], [4.198, 6.298, 18.601], [9.054, 5.804, 23.648], [0.306, 1.699, 23.218], [5.558, 9.617, 22.113], [5.983, 1.754, 18.888], [5.556, 5.808, 23.645], [0.406, 9.224, 17.895], [6.5, 6.065, 15.739], [9.135, 9.39, 20.037], [7.309, 0.231, 21.82], [5.556, 2.995, 23.593], [9.057, 2.991, 23.601], [2.056, 9.62, 22.109], [2.053, 8.248, 23.581], [0.306, 8.208, 21.628], [7.307, 6.953, 23.218], [0.306, 0.234, 21.823], [9.056, 4.363, 22.126], [7.316, 2.954, 21.639], [5.553, 8.249, 23.587], [1.478, 0.282, 16.08], [3.807, 8.208, 21.629], [7.468, 9.857, 18.132], [5.187, 5.345, 17.278], [1.978, 9.364, 19.958], [0.397, 3.871, 17.613], [3.522, 7.874, 19.52], [1.321, 6.059, 15.351], [7.311, 8.203, 21.631], [3.806, 5.481, 21.832], [3.894, 0.877, 16.767], [3.81, 0.234, 21.825], [5.556, 4.369, 22.123], [2.058, 2.994, 23.593], [6.94, 4.13, 17.615], [9.04, 4.296, 20.01], [7.259, 4.424, 13.847], [0.305, 6.955, 23.215], [5.85, 9.798, 16.07], [2.148, 0.058, 17.991], [9.055, 0.548, 23.639], [0.713, 1.271, 18.831], [7.308, 5.48, 21.832], [2.054, 4.367, 22.122], [3.808, 2.956, 21.636], [8.825, 1.928, 19.273], [0.156, 1.345, 15.049], [8.6, 3.377, 12.864], [5.37, 0.002, 18.087], [1.813, 2.976, 15.225], [8.819, 8.373, 15.935], [7.588, 3.572, 15.651], [0.363, 9.103, 15.751], [0.377, 4.355, 15.741], [9.537, 3.036, 14.692], [5.263, 3.741, 15.403], [3.902, 3.652, 17.524], [3.851, 9.839, 15.396], [1.823, 6.803, 19.5], [6.658, 5.024, 11.12], [5.529, 9.171, 19.858], [2.961, 6.889, 13.323], [3.974, 6.058, 15.508], [7.802, 10.297, 15.534], [6.621, 6.967, 18.17]]}, "structure_after_r2SCAN": {"cell_angstrom": [10.5, 10.5, 29.0], "elements": "O O O O O Si Si O Si Si Si Si O O O O O O Si O O O Si O Si Si O Si Si O O O O O O Si O O O O Si O O O O Si Si Si O O O Si Si Si O O O O O O O Si O O O Si O O Si Si O O Hf Hf O Hf Hf O Hf O O O O O Hf O O O O Hf O O Hf Hf Hf Hf Hf O Hf O O Hf Hf O O O O O O O O Hf O O Hf O Hf O O O O O Hf O O Hf O O O O O Hf O O O O Hf O Hf O O O Hf O O Mg Mg Zr O O Zr Mg Zr O O O Mg O O O O O Zr O", "tags": "11100010101011010011110001001100010111001110101101010011110111000111000021212112221112111112212111112221211122222222222121111112212221112112122211111111111111111111", "positions_angstrom": [[7.293, 0.579, 10.017], [1.22, 7.938, 9.833], [9.439, 10.253, 14.156], [3.056, 2.138, 5.474], [9.836, 2.84, 7.767], [6.588, 8.017, 8.723], [9.455, 6.896, 12.284], [6.633, 6.939, 7.519], [2.759, 8.224, 9.482], [5.746, 5.693, 7.031], [5.78, 3.612, 11.434], [9.728, 3.36, 6.212], [9.326, 9.727, 10.765], [3.654, 1.079, 13.988], [7.892, 8.933, 8.569], [2.563, 0.767, 11.573], [4.562, 0.267, 6.641], [6.863, 2.815, 7.707], [6.62, 6.537, 11.508], [1.322, 3.082, 12.09], [6.891, 2.439, 11.916], [6.476, 7.452, 10.217], [1.737, 2.535, 6.308], [1.404, 1.349, 7.384], [3.181, 6.99, 6.887], [0.56, 6.477, 10.035], [0.522, 5.616, 8.716], [4.098, 9.515, 7.508], [9.443, 9.983, 12.47], [3.835, 9.26, 13.082], [2.936, 9.624, 8.659], [5.341, 8.984, 8.397], [10.031, 4.957, 6.337], [0.047, 0.761, 12.309], [1.696, 6.51, 6.486], [1.129, 1.582, 11.421], [3.568, 8.047, 10.869], [7.843, 6.875, 12.49], [3.284, 7.019, 8.521], [5.412, 4.876, 8.393], [3.793, 0.384, 12.554], [0.678, 1.647, 9.86], [4.578, 4.003, 12.406], [1.871, 3.975, 7.076], [2.086, 8.379, 15.171], [6.883, 3.196, 6.112], [0.353, 4.39, 11.796], [2.4, 6.838, 14.936], [3.531, 8.483, 6.385], [9.514, 3.76, 11.246], [0.426, 2.668, 5.352], [3.867, 7.775, 12.405], [5.512, 3.273, 8.507], [0.095, 1.511, 8.339], [9.975, 8.35, 12.766], [9.603, 6.744, 10.664], [1.337, 5.47, 11.05], [10.17, 5.535, 12.944], [6.562, 4.777, 5.982], [5.2, 0.494, 11.755], [7.689, -0.054, 12.576], [8.543, 10.155, 9.422], [9.449, 0.382, 8.241], [4.343, 6.039, 6.307], [8.344, 2.953, 5.504], [6.771, 0.825, 11.532], [5.325, 2.908, 10.049], [5.32, 6.944, 12.491], [0.892, 5.282, 7.177], [4.426, 1.811, 6.265], [4.299, 2.592, 7.688], [5.72, 2.302, 5.417], [6.802, 1.428, 23.047], [-0.316, 2.915, 19.267], [1.55, 0.285, 23.467], [-0.139, 7.784, 19.319], [3.302, 1.435, 23.047], [8.695, 5.166, 15.952], [6.904, 8.063, 19.315], [1.546, 5.538, 23.475], [-0.201, 2.688, 21.468], [8.55, 7.978, 23.416], [3.245, 8.923, 17.749], [6.817, 1.714, 14.943], [3.364, 2.8, 19.312], [5.054, 0.284, 23.47], [1.564, 3.592, 19.801], [8.64, 7.025, 18.449], [3.001, 0.918, 19.039], [6.808, 2.988, 19.275], [8.71, 0.632, 16.41], [-0.203, 5.213, 21.66], [3.297, 6.688, 23.045], [8.925, 0.016, 18.256], [8.55, 9.346, 21.938], [3.259, 2.389, 15.614], [7.757, 6.767, 16.592], [5.048, 3.894, 19.851], [5.002, 5.202, 14.014], [3.879, 6.061, 18.666], [8.547, 5.536, 23.478], [-0.201, 1.431, 23.048], [5.051, 9.349, 21.942], [5.527, 1.525, 18.69], [5.049, 5.54, 23.474], [-0.067, 9.042, 17.687], [6.18, 5.817, 15.606], [8.661, 9.157, 19.87], [6.802, -0.037, 21.65], [5.049, 2.726, 23.422], [8.55, 2.723, 23.43], [1.549, 9.352, 21.938], [1.546, 7.979, 23.41], [-0.202, 7.939, 21.458], [6.8, 6.685, 23.047], [-0.202, -0.034, 21.652], [8.549, 4.095, 21.955], [6.809, 2.686, 21.469], [5.046, 7.981, 23.416], [1.062, 0.214, 15.994], [3.3, 7.94, 21.458], [6.98, 9.62, 18.057], [4.828, 5.213, 17.231], [1.484, 9.143, 19.79], [-0.103, 3.637, 17.452], [3.064, 7.678, 19.339], [1.11, 5.968, 15.258], [6.804, 7.935, 21.46], [3.298, 5.212, 21.662], [3.513, 0.726, 16.63], [3.303, -0.034, 21.654], [5.049, 4.1, 21.952], [1.551, 2.726, 23.422], [6.531, 3.912, 17.448], [8.545, 4.058, 19.841], [6.881, 4.432, 13.662], [-0.202, 6.687, 23.044], [5.542, 9.76, 15.85], [1.701, -0.124, 17.869], [8.548, 0.28, 23.468], [0.21, 1.035, 18.678], [6.801, 5.212, 21.661], [1.546, 4.099, 21.951], [3.301, 2.688, 21.465], [8.343, 1.672, 19.138], [-0.165, 1.362, 14.998], [8.403, 3.502, 12.764], [4.954, -0.206, 17.912], [1.426, 2.885, 15.122], [8.362, 8.358, 15.655], [7.222, 3.58, 15.467], [-0.02, 9.064, 15.526], [0.032, 4.322, 15.65], [9.211, 3.05, 14.573], [4.8, 3.655, 15.216], [3.482, 3.511, 17.392], [3.549, 9.776, 15.225], [1.356, 6.626, 19.125], [6.598, 4.988, 11.073], [5.033, 8.93, 19.707], [3.021, 6.725, 13.325], [3.704, 6.095, 15.602], [7.415, 10.325, 15.122], [6.173, 6.817, 17.926]]}, "run_times": ["melt and quench of 2 cells with the learned potential PET-MAD, 64 runs (164 atoms): 2,145 to 4,724 s each on 4 vCPUs (AMD EPYC, Intel Xeon).", "r²SCAN relaxation, 127 runs (164 atoms): 98 to 1,416 s each on 16 vCPUs (AMD EPYC, Intel Xeon).", "HSE06 single point, 4 runs (164 atoms): 370 to 740 s each on 16 vCPUs (AMD EPYC, Intel Xeon)."]}